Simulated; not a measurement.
{"formula": "CsTmZnTe3", "space_group": "Cmcm", "property": "relaxed structure and ground state", "method": {"name": "HSEsol", "program": "our DFT code", "in_general": "The crystal is relaxed with density functional theory in our DFT code, a plane-wave PAW code, using HSEsol, a hybrid of PBEsol with a quarter of exact exchange at short range, with spin. DFT starts from a learned potential's guess (PET-MAD or PET-OMat) where that lies near the starting structure, and from the starting structure too where the guess goes far. A few collinear magnetic orders are tried wherever a moment survives, and the relaxation keeps the starting symmetry unless such an order lowers it. All this is at 0 K, for perfectly ordered crystals, without zero-point energy, spin–orbit coupling, a Hubbard U or long-range dispersion forces. Here r²SCAN relaxes each crystal first and searches its magnetic orders. HSEsol then relaxes it again on a coarser k-mesh, and its energy is corrected to the usual mesh by the change that r²SCAN shows between the two. In HSE06, where we tested it, that leaves an error of about 2 meV per atom in an insulator, and up to 20 in a metal. Where both functionals give a crystal no moments and a gap of over 0.15 eV, and r²SCAN shows that the coarser mesh displaces its structure, that is corrected in the same way.", "caveats": ["Holding 4f in the core can leave false steps in formation energy against La and Lu, which keep it in the valence. We haven't measured them in HSEsol. A frozen 4f shell overstates the lanthanides' contraction. In our r²SCAN tests against measured cells, insulators' volumes were typically 2% too large with Pr or Nd and 1 to 2% too small with Dy to Tm, against 0.5% too large with Y, La or Lu.", "Spin–orbit coupling, which is left out, may narrow this gap. In our tests on 257 tellurides, pooled over methods from PBE and r²SCAN to hybrids and G₀W₀, it took 0.2 eV off the gap in the median, and up to 0.6.", "HSEsol keeps HSE06's screening length, which HSE06's authors chose partly by its agreement with 13 solids' measured band gaps, and this crystal may have been among them.", "Our PAW files hold the 4f electrons of Tm in the core, as those of a trivalent ion, so its 4f moments and levels are left out unless a method treats that shell by name."]}, "notes": ["Tm is calculated as trivalent, with its 4f electrons held in the core, so their moment and levels are left out. Its PAW file is pslibrary's, regenerated by Quantum ESPRESSO 7.5's atomic code with an added f projector that was set by agreement with VASP.", "Holding 4f in the core can leave false steps in formation energy against La and Lu, which keep it in the valence. We haven't measured them in HSEsol. A frozen 4f shell overstates the lanthanides' contraction. In our r²SCAN tests against measured cells, insulators' volumes were typically 2% too large with Pr or Nd and 1 to 2% too small with Dy to Tm, against 0.5% too large with Y, La or Lu."], "values": {"volume_Å3_per_atom": 34.72, "density_g_per_cm3": 5.98, "formation_energy_eV_per_atom": -1.268, "band_gap_eV": 2.01, "least_direct_gap_eV": 2.03, "magnetic_order_without_4f_moments": "none"}, "structure": {"cell": {"a": 4.329, "b": 16.835, "c": 11.434}, "sites": [["Cs", "4c", 0, 0.253, 0.25], ["Tm", "4a", 0, 0, 0], ["Zn", "4c", 0, 0.5366, 0.25], ["Te", "4c", 0, 0.9399, 0.25], ["Te", "8f", 0, 0.3807, 0.5559]], "relaxed_in": "HSEsol", "starting_structure": "a measured one from the Crystallography Open Database", "before_relaxation": {"space_group": "Cmcm", "cell": {"a": 4.347, "b": 16.712, "c": 11.516}, "sites": [["Cs", "4c", 0, 0.2551, 0.25], ["Tm", "4a", 0, 0, 0], ["Zn", "4c", 0, 0.5396, 0.25], ["Te", "4c", 0, 0.9411, 0.25], ["Te", "8f", 0, 0.3784, 0.5545]]}}, "measured": ["Measured at 153 K: a = 4.347 Å, b = 16.712 Å and c = 11.516 Å (Yao et al., Inorganic Chemistry, 2004; COD 4312037). The relaxed volume is 0.4% smaller. In the measured cell, the relaxed fractional coordinates put every atom within 0.05 Å of its measured place."], "notes_on_the_results": {"notes": ["Relaxed CsTmZnTe₃: space group Cmcm, 12 atoms in the primitive cell, 34.72 Å³ per atom, 5.98 g/cm³", "Neighbours: Cs has 8 Te (2 at 3.82, 4 at 3.83 and 2 at 4.11 Å). Tm has 6 Te (4 at 3.02 and 2 at 3.03 Å) [TmTe₆ octahedron]. Zn has 4 Te (2 at 2.62 and 2 at 2.71 Å) [ZnTe₄ tetrahedron, angles 106 to 116°]. Te1 has 2 Zn at 2.71 Å (106° apart), 2 Tm at 3.03 Å and 2 Cs at 3.82 Å. Te2 has 1 Zn at 2.62 Å, 2 Tm at 3.02 Å and 3 Cs (2 at 3.83 and 1 at 4.11 Å). The shortest Tm–Zn distance is 3.64 Å.", "Formation energy: −1.268 eV per atom, from bcc Cs (space group Im-3m), hcp Tm (space group P6_3/mmc, with weak ferromagnetic 5d moments in HSEsol), hcp Zn (space group P6_3/mmc) and trigonal Te (space group P3_121).", "Magnetism: no moments. Tm's 4f moment is left out, since its 4f electrons are held in the core.", "r²SCAN had relaxed the crystal to 36.17 Å³ per atom.", "Band gap (HSEsol): 2.01 eV, indirect, from Γ to the zone-boundary point k = (0, 1, 0). The least direct gap is 2.03 eV, at Γ. Spin–orbit coupling, which is left out, may narrow this gap. In our tests on 257 tellurides, pooled over methods from PBE and r²SCAN to hybrids and G₀W₀, it took 0.2 eV off the gap in the median, and up to 0.6. On this structure r²SCAN's gap is 1.74 eV, and direct. Here k is in the reciprocal axes of the conventional cell."]}, "run_times": {"this_calculation": ["Our DFT code, r²SCAN single point, 3 runs (12 atoms): from 8 s (20 k-points) to 21 s (24 k-points, spin-polarised) on 4 vCPUs (Intel Xeon), summing to 45 s.", "Our DFT code, r²SCAN relaxation (12 atoms, 24 k-points, 6 steps): 23 s on 4 vCPUs (Intel Xeon).", "Our DFT code, r²SCAN relaxation (12 atoms, 120 k-points, 3 steps): 14 s on 16 vCPUs (Intel Xeon).", "Our DFT code, HSEsol relaxation (12 atoms, 20 k-points, 7 steps): 9.2 min on 16 vCPUs (Intel Xeon).", "Our DFT code, r²SCAN single point with band energies (12 atoms, 24 k-points, bands at 48 k-points): 10 s on 16 vCPUs (Intel Xeon).", "Our DFT code, r²SCAN single point with band energies (12 atoms, 24 k-points, bands at 8 k-points): 10 s on 4 vCPUs (AMD EPYC).", "Our DFT code, HSEsol single point with band energies (12 atoms, 24 k-points, bands at 1 k-point): 1.7 min on 16 vCPUs (AMD EPYC).", "Together these used 3.1 vCPU-hours."]}}